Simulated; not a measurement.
{"material": "amorphous GeO₂ on GaN", "family": "amorphous insulators on GaN and silicon carbide", "design": {"channel": "GaN", "host": "Ge", "guest": null, "share": 0.3, "nitrogen": 0}, "what": "one periodic stack of amorphous GeO₂ and GaN(0001), with two interfaces", "formula": "Ga120Ge40H18N120O89", "method": "Quenched from the melt with the learned potential PET-MAD, and partly relaxed in r²SCAN with the channel's inner planes held. The barriers use this stack's line-up, HSE06 edges for the channel, and dielectric-dependent PBE0 edges for the vibrating glass. The channel is two mirrored halves, whose backs are capped with hydrogen and face each other across a gap.", "check_against_measurements": {"summary": "Barriers for holes were compared with 18 photoemission values from three groups, mostly of simple oxides on GaN. A change of insulator within one group's values was 0.63 eV off, against 1.03 eV for predicting no change, but among the metal oxides alone it was hardly better than predicting no change. Barriers for electrons failed the same check (1.6 eV off, no better than no change), and oxynitrides, the interface's own dipole and the other properties are unchecked.", "properties": {"barrier for holes": {"bar": "missed, with an error in a change of 0.63 eV, where 0.5 was allowed and predicting no change gives 1.03", "least_change_taken_as_resolved": "0.65 eV"}}, "failed": {"barrier for electrons": "an error in a change of 1.63 eV, against a bar of 0.50 and 1.60 for predicting no change"}}, "known_limit": "Against 12 measured cases on GaN and SiC, ten of this method's conduction edges were within about 0.8 eV, as often high as low. MgO's was about 3 eV too low, and that of an oxide of Al and Ti 1.5 eV too high. So a change in the barrier for electrons between insulators was no better than predicting none.", "caveats": ["By our own rule, a cell is partly crystallised if its cations' strongest Bragg peak is over half a perfect crystal's. Glassy ones have 0.15 to 0.4 of it, and some lie between.", "The hybrid's gaps of these glasses can miss those of real films by about 2 eV either way. Silica's is 9.9 eV against a measured 8.9 (Afanas'ev and Stesmans, 2000), and MgO's barriers on GaN are 2.3 eV for holes and 0.1 for electrons, against a measured 1.2 and 2.8 (Supardan and colleagues, 2019)."], "quench_ps": 14.1, "partly_crystallised": false, "strongest_bragg_peak_of_the_cations": 0.234, "barriers_ev": {"electrons": 1.165, "holes": 2.325}, "r2scan_gap_at_one_k_point_ev": 2.41, "largest_force_left_ev_angstrom": 0.152, "structure_from_learned_potential": {"lattice_angstrom": [[9.567, 5.524, 0.0], [-9.567, 5.524, 0.0], [0.0, 0.0, 51.084]], "sites_fractional": [["Ga", 0.0009, 0.5037, 0.5486], ["Ga", 0.1703, 0.8402, 0.5511], ["Ga", 0.9975, 0.0048, 0.5521], ["Ga", 0.1581, 0.3198, 0.5487], ["Ga", 0.3263, 0.6626, 0.5508], ["Ga", 0.3349, 0.1676, 0.548], ["Ga", 0.4959, 0.4995, 0.5468], ["Ga", 0.6699, 0.8428, 0.5514], ["Ga", 0.4999, 0.0043, 0.5482], ["Ga", 0.6658, 0.335, 0.5436], ["Ga", 0.8342, 0.671, 0.5519], ["Ga", 0.8333, 0.1715, 0.5484], ["N", 0.1667, 0.6715, 0.5374], ["N", 0.3345, 0.0013, 0.5359], ["N", 0.1665, 0.1599, 0.5351], ["N", 0.3257, 0.4946, 0.5374], ["N", 0.4978, 0.8311, 0.5387], ["N", 0.4984, 0.3352, 0.5347], ["N", 0.6658, 0.6729, 0.5386], ["N", 0.8322, 0.0043, 0.5372], ["N", 0.6661, 0.1671, 0.5348], ["N", 0.8348, 0.5065, 0.5357], ["N", 0.0004, 0.8348, 0.5383], ["N", 0.0009, 0.3361, 0.5362], ["Ga", 0.1668, 0.6681, 0.4991], ["Ga", 0.3328, 0.9997, 0.4983], ["Ga", 0.166, 0.1649, 0.498], ["Ga", 0.3313, 0.499, 0.4987], ["Ga", 0.4999, 0.8326, 0.4993], ["Ga", 0.4986, 0.3327, 0.4972], ["Ga", 0.6682, 0.6687, 0.4992], ["Ga", 0.8339, 0.0004, 0.4989], ["Ga", 0.6667, 0.1658, 0.4974], ["Ga", 0.835, 0.5027, 0.4981], ["Ga", 0.0006, 0.8338, 0.4998], ["Ga", 0.0002, 0.3338, 0.4983], ["N", 0.0, 0.5, 0.4859], ["N", 0.1667, 0.8333, 0.4859], ["N", 0.0, 0.0, 0.4859], ["N", 0.1667, 0.3333, 0.4859], ["N", 0.3333, 0.6667, 0.4859], ["N", 0.3333, 0.1667, 0.4859], ["N", 0.5, 0.5, 0.4859], ["N", 0.6667, 0.8333, 0.4859], ["N", 0.5, 0.0, 0.4859], ["N", 0.6667, 0.3333, 0.4859], ["N", 0.8333, 0.6667, 0.4859], ["N", 0.8333, 0.1667, 0.4859], ["Ga", 0.0, 0.5, 0.4476], ["Ga", 0.1667, 0.8333, 0.4476], ["Ga", 0.0, 0.0, 0.4476], ["Ga", 0.1667, 0.3333, 0.4476], ["Ga", 0.3333, 0.6667, 0.4476], ["Ga", 0.3333, 0.1667, 0.4476], ["Ga", 0.5, 0.5, 0.4476], ["Ga", 0.6667, 0.8333, 0.4476], ["Ga", 0.5, 0.0, 0.4476], ["Ga", 0.6667, 0.3333, 0.4476], ["Ga", 0.8333, 0.6667, 0.4476], ["Ga", 0.8333, 0.1667, 0.4476], ["N", 0.1667, 0.6667, 0.435], ["N", 0.3333, 1.0, 0.435], ["N", 0.1667, 0.1667, 0.435], ["N", 0.3333, 0.5, 0.435], ["N", 0.5, 0.8333, 0.435], ["N", 0.5, 0.3333, 0.435], ["N", 0.6667, 0.6667, 0.435], ["N", 0.8333, 1.0, 0.435], ["N", 0.6667, 0.1667, 0.435], ["N", 0.8333, 0.5, 0.435], ["N", 0.0, 0.8333, 0.435], ["N", 1.0, 0.3333, 0.435], ["Ga", 0.1667, 0.6667, 0.3967], ["Ga", 0.3333, 1.0, 0.3967], ["Ga", 0.1667, 0.1667, 0.3967], ["Ga", 0.3333, 0.5, 0.3967], ["Ga", 0.5, 0.8333, 0.3967], ["Ga", 0.5, 0.3333, 0.3967], ["Ga", 0.6667, 0.6667, 0.3967], ["Ga", 0.8333, 1.0, 0.3967], ["Ga", 0.6667, 0.1667, 0.3967], ["Ga", 0.8333, 0.5, 0.3967], ["Ga", 0.0, 0.8333, 0.3967], ["Ga", 1.0, 0.3333, 0.3967], ["N", 0.0, 0.5, 0.3842], ["N", 0.1667, 0.8333, 0.3842], ["N", 0.0, 0.0, 0.3842], ["N", 0.1667, 0.3333, 0.3842], ["N", 0.3333, 0.6667, 0.3842], ["N", 0.3333, 0.1667, 0.3842], ["N", 0.5, 0.5, 0.3842], ["N", 0.6667, 0.8333, 0.3842], ["N", 0.5, 0.0, 0.3842], ["N", 0.6667, 0.3333, 0.3842], ["N", 0.8333, 0.6667, 0.3842], ["N", 0.8333, 0.1667, 0.3842], ["Ga", 0.0, 0.5, 0.3459], ["Ga", 0.1667, 0.8333, 0.3459], ["Ga", 0.0, 0.0, 0.3459], ["Ga", 0.1667, 0.3333, 0.3459], ["Ga", 0.3333, 0.6667, 0.3459], ["Ga", 0.3333, 0.1667, 0.3459], ["Ga", 0.5, 0.5, 0.3459], ["Ga", 0.6667, 0.8333, 0.3459], ["Ga", 0.5, 0.0, 0.3459], ["Ga", 0.6667, 0.3333, 0.3459], ["Ga", 0.8333, 0.6667, 0.3459], ["Ga", 0.8333, 0.1667, 0.3459], ["N", 0.1667, 0.6667, 0.3333], ["N", 0.3333, 1.0, 0.3333], ["N", 0.1667, 0.1667, 0.3333], ["N", 0.3333, 0.5, 0.3333], ["N", 0.5, 0.8333, 0.3333], ["N", 0.5, 0.3333, 0.3333], ["N", 0.6667, 0.6667, 0.3333], ["N", 0.8333, 1.0, 0.3333], ["N", 0.6667, 0.1667, 0.3333], ["N", 0.8333, 0.5, 0.3333], ["N", 0.0, 0.8333, 0.3333], ["N", 1.0, 0.3333, 0.3333], ["H", 0.3333, 1.0, 0.3134], ["H", 0.1667, 0.1667, 0.3134], ["H", 0.3333, 0.5, 0.3134], ["H", 0.5, 0.8333, 0.3134], ["H", 0.6667, 0.6667, 0.3134], ["H", 0.6667, 0.1667, 0.3134], ["H", 0.8333, 0.5, 0.3134], ["H", 0.0, 0.8333, 0.3134], ["H", 1.0, 0.3333, 0.3134], ["Ga", 0.9986, 0.4996, 0.0022], ["Ga", 0.162, 0.8297, 0.001], ["Ga", 0.9967, 0.9987, 0.0005], ["Ga", 0.1603, 0.3303, 0.0009], ["Ga", 0.3317, 0.6669, 0.0023], ["Ga", 0.3294, 0.1661, 0.9982], ["Ga", 0.4944, 0.4965, 0.002], ["Ga", 0.6662, 0.83, 0.9988], ["Ga", 0.4991, 0.0004, 0.9968], ["Ga", 0.6724, 0.3332, 0.9973], ["Ga", 0.8333, 0.6664, 0.0017], ["Ga", 0.846, 0.1702, 1.0], ["N", 0.1666, 0.6676, 0.0137], ["N", 0.3314, 0.9992, 0.0111], ["N", 0.1642, 0.1652, 0.0127], ["N", 0.331, 0.4999, 0.0139], ["N", 0.5011, 0.8353, 0.0112], ["N", 0.5015, 0.33, 0.0109], ["N", 0.664, 0.6635, 0.013], ["N", 0.8294, 0.9952, 0.0125], ["N", 0.6706, 0.1646, 0.0102], ["N", 0.8318, 0.4996, 0.0129], ["N", 0.9986, 0.8328, 0.0136], ["N", 0.0015, 0.3383, 0.015], ["Ga", 0.1664, 0.6667, 0.0515], ["Ga", 0.3335, 0.0002, 0.0499], ["Ga", 0.1667, 0.1665, 0.0506], ["Ga", 0.3327, 0.4998, 0.0515], ["Ga", 0.5012, 0.8348, 0.0501], ["Ga", 0.5005, 0.3322, 0.05], ["Ga", 0.6665, 0.6669, 0.051], ["Ga", 0.8329, 0.9993, 0.0506], ["Ga", 0.6674, 0.1664, 0.0495], ["Ga", 0.8326, 0.4994, 0.0509], ["Ga", 1.0, 0.8335, 0.0513], ["Ga", 0.0004, 0.3338, 0.0519], ["N", 0.0, 0.5, 0.0634], ["N", 0.1667, 0.8333, 0.0634], ["N", 0.0, 0.0, 0.0634], ["N", 0.1667, 0.3333, 0.0634], ["N", 0.3333, 0.6667, 0.0634], ["N", 0.3333, 0.1667, 0.0634], ["N", 0.5, 0.5, 0.0634], ["N", 0.6667, 0.8333, 0.0634], ["N", 0.5, 0.0, 0.0634], ["N", 0.6667, 0.3333, 0.0634], ["N", 0.8333, 0.6667, 0.0634], ["N", 0.8333, 0.1667, 0.0634], ["Ga", 0.0, 0.5, 0.1017], ["Ga", 0.1667, 0.8333, 0.1017], ["Ga", 0.0, 0.0, 0.1017], ["Ga", 0.1667, 0.3333, 0.1017], ["Ga", 0.3333, 0.6667, 0.1017], ["Ga", 0.3333, 0.1667, 0.1017], ["Ga", 0.5, 0.5, 0.1017], ["Ga", 0.6667, 0.8333, 0.1017], ["Ga", 0.5, 0.0, 0.1017], ["Ga", 0.6667, 0.3333, 0.1017], ["Ga", 0.8333, 0.6667, 0.1017], ["Ga", 0.8333, 0.1667, 0.1017], ["N", 0.1667, 0.6667, 0.1142], ["N", 0.3333, 1.0, 0.1142], ["N", 0.1667, 0.1667, 0.1142], ["N", 0.3333, 0.5, 0.1142], ["N", 0.5, 0.8333, 0.1142], ["N", 0.5, 0.3333, 0.1142], ["N", 0.6667, 0.6667, 0.1142], ["N", 0.8333, 1.0, 0.1142], ["N", 0.6667, 0.1667, 0.1142], ["N", 0.8333, 0.5, 0.1142], ["N", 0.0, 0.8333, 0.1142], ["N", 1.0, 0.3333, 0.1142], ["Ga", 0.1667, 0.6667, 0.1525], ["Ga", 0.3333, 1.0, 0.1525], ["Ga", 0.1667, 0.1667, 0.1525], ["Ga", 0.3333, 0.5, 0.1525], ["Ga", 0.5, 0.8333, 0.1525], ["Ga", 0.5, 0.3333, 0.1525], ["Ga", 0.6667, 0.6667, 0.1525], ["Ga", 0.8333, 1.0, 0.1525], ["Ga", 0.6667, 0.1667, 0.1525], ["Ga", 0.8333, 0.5, 0.1525], ["Ga", 0.0, 0.8333, 0.1525], ["Ga", 1.0, 0.3333, 0.1525], ["N", 0.0, 0.5, 0.1651], ["N", 0.1667, 0.8333, 0.1651], ["N", 0.0, 0.0, 0.1651], ["N", 0.1667, 0.3333, 0.1651], ["N", 0.3333, 0.6667, 0.1651], ["N", 0.3333, 0.1667, 0.1651], ["N", 0.5, 0.5, 0.1651], ["N", 0.6667, 0.8333, 0.1651], ["N", 0.5, 0.0, 0.1651], ["N", 0.6667, 0.3333, 0.1651], ["N", 0.8333, 0.6667, 0.1651], ["N", 0.8333, 0.1667, 0.1651], ["Ga", 0.0, 0.5, 0.2034], ["Ga", 0.1667, 0.8333, 0.2034], ["Ga", 0.0, 0.0, 0.2034], ["Ga", 0.1667, 0.3333, 0.2034], ["Ga", 0.3333, 0.6667, 0.2034], ["Ga", 0.3333, 0.1667, 0.2034], ["Ga", 0.5, 0.5, 0.2034], ["Ga", 0.6667, 0.8333, 0.2034], ["Ga", 0.5, 0.0, 0.2034], ["Ga", 0.6667, 0.3333, 0.2034], ["Ga", 0.8333, 0.6667, 0.2034], ["Ga", 0.8333, 0.1667, 0.2034], ["N", 0.1667, 0.6667, 0.2159], ["N", 0.3333, 1.0, 0.2159], ["N", 0.1667, 0.1667, 0.2159], ["N", 0.3333, 0.5, 0.2159], ["N", 0.5, 0.8333, 0.2159], ["N", 0.5, 0.3333, 0.2159], ["N", 0.6667, 0.6667, 0.2159], ["N", 0.8333, 1.0, 0.2159], ["N", 0.6667, 0.1667, 0.2159], ["N", 0.8333, 0.5, 0.2159], ["N", 0.0, 0.8333, 0.2159], ["N", 1.0, 0.3333, 0.2159], ["H", 0.3333, 1.0, 0.2359], ["H", 0.1667, 0.1667, 0.2359], ["H", 0.3333, 0.5, 0.2359], ["H", 0.5, 0.8333, 0.2359], ["H", 0.6667, 0.6667, 0.2359], ["H", 0.6667, 0.1667, 0.2359], ["H", 0.8333, 0.5, 0.2359], ["H", 0.0, 0.8333, 0.2359], ["H", 1.0, 0.3333, 0.2359], ["O", 0.5741, 0.2302, 0.7454], ["O", 0.7537, 0.7882, 0.6339], ["Ge", 0.4121, 0.4265, 0.6154], ["O", 0.2924, 0.4484, 0.6857], ["Ge", 0.3654, 0.3479, 0.6937], ["Ge", 0.1585, 0.9227, 0.8057], ["O", 0.3672, 0.9677, 0.9061], ["O", 0.8028, 0.777, 0.7797], ["O", 0.1243, 0.7712, 0.8726], ["O", 0.8079, 0.1818, 0.584], ["Ge", 0.5733, 0.9693, 0.6069], ["Ge", 0.5093, 0.7655, 0.9008], ["O", 0.7642, 0.1941, 0.7085], ["Ge", 0.3377, 0.5282, 0.9477], ["Ge", 0.9304, 0.2845, 0.6939], ["O", 0.4498, 0.6187, 0.9218], ["Ge", 0.7454, 0.8672, 0.7997], ["O", 0.9653, 0.1902, 0.9725], ["O", 0.9981, 0.1737, 0.6943], ["Ge", 0.7891, 0.5943, 0.9043], ["O", 0.0063, 0.7902, 0.8219], ["O", 0.2032, 0.8672, 0.5867], ["Ge", 0.2775, 0.0248, 0.6035], ["O", 0.2431, 0.2087, 0.7122], ["O", 0.6444, 0.5645, 0.9232], ["Ge", 0.7238, 0.2252, 0.6486], ["O", 0.1425, 0.0366, 0.6201], ["O", 0.9102, 0.901, 0.5826], ["O", 0.6538, 0.7905, 0.8833], ["Ge", 0.1017, 0.1634, 0.6103], ["Ge", 0.8255, 0.9178, 0.6099], ["O", 0.1673, 0.4786, 0.9299], ["O", 0.1958, 0.0044, 0.7418], ["Ge", 0.5054, 0.0182, 0.9285], ["O", 0.8355, 0.993, 0.7367], ["O", 0.6747, 0.813, 0.9627], ["O", 0.5116, 0.418, 0.7145], ["Ge", 0.0134, 0.8215, 0.945], ["O", 0.766, 0.623, 0.8713], ["O", 0.2328, 0.9973, 0.8371], ["O", 0.9143, 0.7567, 0.9167], ["Ge", 0.7614, 0.3215, 0.9325], ["O", 0.9941, 0.6548, 0.6904], ["Ge", 0.6543, 0.4703, 0.5972], ["O", 0.4354, 0.8347, 0.6236], ["O", 0.0808, 0.2064, 0.7568], ["O", 0.6805, 0.0692, 0.6325], ["O", 0.8411, 0.2507, 0.7588], ["O", 0.7315, 0.6197, 0.6774], ["O", 0.9323, 0.085, 0.624], ["O", 0.8912, 0.3031, 0.6618], ["O", 0.5774, 0.9129, 0.9205], ["O", 0.6101, 0.1888, 0.9181], ["O", 0.3042, 0.012, 0.6862], ["Ge", 0.3427, 0.658, 0.6168], ["Ge", 0.8988, 0.1263, 0.7611], ["Ge", 0.1412, 0.6172, 0.9485], ["O", 0.3412, 0.1747, 0.5838], ["O", 0.4389, 0.8756, 0.7484], ["O", 0.8265, 0.4626, 0.9101], ["Ge", 0.9031, 0.0003, 0.7051], ["O", 0.2797, 0.6937, 0.6956], ["Ge", 0.7069, 0.6707, 0.7537], ["O", 0.4611, 0.5972, 0.6225], ["O", 0.2356, 0.3278, 0.6216], ["O", 0.0772, 0.2007, 0.578], ["O", 0.4961, 0.4625, 0.5827], ["O", 0.3807, 0.2747, 0.6641], ["Ge", 0.6952, 0.7512, 0.6668], ["O", 0.5719, 0.8164, 0.7927], ["O", 0.4934, 0.5337, 0.9657], ["Ge", 0.1932, 0.032, 0.708], ["O", 0.5568, 0.4114, 0.6263], ["O", 0.2841, 0.6116, 0.5852], ["O", 0.9779, 0.4843, 0.5843], ["O", 0.2408, 0.8562, 0.7868], ["Ge", 0.3403, 0.6144, 0.6737], ["O", 0.4694, 0.9998, 0.9618], ["Ge", 0.7438, 0.2836, 0.7347], ["O", 0.3625, 0.2836, 0.7642], ["Ge", 0.8286, 0.6047, 0.7037], ["O", 0.7914, 0.4501, 0.7207], ["O", 0.8842, 0.2668, 0.9289], ["O", 0.0188, 0.9678, 0.9649], ["Ge", 0.1946, 0.1394, 0.7613], ["O", 0.1497, 0.964, 0.9267], ["O", 0.1236, 0.7036, 0.738], ["Ge", 0.7771, 0.7848, 0.8628], ["O", 0.956, 0.9078, 0.8675], ["O", 0.7097, 0.3543, 0.9625], ["O", 0.6699, 0.8931, 0.5908], ["O", 0.3145, 0.1822, 0.9628], ["O", 0.3923, 0.0599, 0.6306], ["O", 0.0193, 0.9389, 0.6981], ["Ge", 0.1095, 0.619, 0.708], ["O", 0.5206, 0.7037, 0.6714], ["Ge", 0.6646, 0.6599, 0.9515], ["Ge", 0.2542, 0.8009, 0.8947], ["O", 0.6391, 0.4976, 0.7638], ["O", 0.8457, 0.0464, 0.792], ["O", 0.5883, 0.2009, 0.6692], ["O", 0.6726, 0.3382, 0.5804], ["O", 0.7931, 0.6249, 0.5875], ["O", 0.733, 0.8138, 0.8319], ["O", 0.8231, 0.7151, 0.7276], ["O", 0.1359, 0.051, 0.7908], ["O", 0.2192, 0.3742, 0.966], ["Ge", 0.2628, 0.7726, 0.7601], ["O", 0.5666, 0.6925, 0.7434], ["O", 0.1404, 0.6997, 0.9201], ["O", 0.3018, 0.6404, 0.7702], ["O", 0.0445, 0.4381, 0.7102], ["O", 0.107, 0.7609, 0.9658], ["O", 0.8284, 0.6818, 0.965], ["Ge", 0.4817, 0.7552, 0.7633], ["O", 0.5038, 0.0296, 0.5838], ["O", 0.3612, 0.7359, 0.8829], ["O", 0.1046, 0.2001, 0.9267], ["O", 0.7656, 0.9072, 0.6841], ["O", 0.0085, 0.4822, 0.9663], ["O", 0.7707, 0.3585, 0.625], ["Ge", 0.8292, 0.3388, 0.5945], ["Ge", 0.1639, 0.105, 0.9442], ["Ge", 0.5164, 0.3529, 0.7463], ["O", 0.2401, 0.5927, 0.6451], ["Ge", 0.0774, 0.8694, 0.853], ["O", 0.3101, 0.6624, 0.9646], ["Ge", 0.4105, 0.1324, 0.6617], ["Ge", 0.0406, 0.2983, 0.944]]}, "structure_after_r2scan": {"lattice_angstrom": [[9.567, 5.524, 0.0], [-9.567, 5.524, 0.0], [0.0, 0.0, 51.084]], "sites_fractional": [["Ga", 0.0009, 0.5021, 0.5487], ["Ga", 0.1705, 0.838, 0.5509], ["Ga", 0.9955, 0.0014, 0.5517], ["Ga", 0.157, 0.3165, 0.5488], ["Ga", 0.3272, 0.6604, 0.551], ["Ga", 0.3346, 0.1656, 0.5479], ["Ga", 0.4956, 0.4978, 0.547], ["Ga", 0.6716, 0.8409, 0.5516], ["Ga", 0.4999, 0.002, 0.5484], ["Ga", 0.666, 0.3335, 0.5438], ["Ga", 0.8335, 0.67, 0.5525], ["Ga", 0.8332, 0.1697, 0.5485], ["N", 0.1675, 0.6695, 0.5376], ["N", 0.335, 0.9998, 0.5359], ["N", 0.1665, 0.1581, 0.535], ["N", 0.3253, 0.4922, 0.5376], ["N", 0.4985, 0.8293, 0.5388], ["N", 0.4986, 0.3338, 0.5349], ["N", 0.6654, 0.6705, 0.5387], ["N", 0.8317, 0.0031, 0.537], ["N", 0.6659, 0.1655, 0.535], ["N", 0.8348, 0.5053, 0.536], ["N", 0.0003, 0.8327, 0.5383], ["N", 0.0008, 0.3342, 0.5363], ["Ga", 0.167, 0.668, 0.4991], ["Ga", 0.3329, 0.9997, 0.4983], ["Ga", 0.1662, 0.1648, 0.4979], ["Ga", 0.3312, 0.4987, 0.4988], ["Ga", 0.5, 0.8323, 0.4994], ["Ga", 0.4987, 0.3326, 0.4973], ["Ga", 0.6682, 0.6685, 0.4993], ["Ga", 0.8337, 0.0003, 0.4988], ["Ga", 0.6666, 0.1655, 0.4974], ["Ga", 0.8351, 0.5028, 0.4982], ["Ga", 0.0004, 0.8334, 0.4998], ["Ga", 0.0002, 0.3336, 0.4983], ["N", 0.0, 0.5, 0.4859], ["N", 0.1667, 0.8333, 0.4859], ["N", 0.0, 0.0, 0.4859], ["N", 0.1667, 0.3333, 0.4859], ["N", 0.3333, 0.6667, 0.4859], ["N", 0.3333, 0.1667, 0.4859], ["N", 0.5, 0.5, 0.4859], ["N", 0.6667, 0.8333, 0.4859], ["N", 0.5, 0.0, 0.4859], ["N", 0.6667, 0.3333, 0.4859], ["N", 0.8333, 0.6667, 0.4859], ["N", 0.8333, 0.1667, 0.4859], ["Ga", 0.0, 0.5, 0.4476], ["Ga", 0.1667, 0.8333, 0.4476], ["Ga", 0.0, 0.0, 0.4476], ["Ga", 0.1667, 0.3333, 0.4476], ["Ga", 0.3333, 0.6667, 0.4476], ["Ga", 0.3333, 0.1667, 0.4476], ["Ga", 0.5, 0.5, 0.4476], ["Ga", 0.6667, 0.8333, 0.4476], ["Ga", 0.5, 0.0, 0.4476], ["Ga", 0.6667, 0.3333, 0.4476], ["Ga", 0.8333, 0.6667, 0.4476], ["Ga", 0.8333, 0.1667, 0.4476], ["N", 0.1667, 0.6667, 0.435], ["N", 0.3333, 1.0, 0.435], ["N", 0.1667, 0.1667, 0.435], ["N", 0.3333, 0.5, 0.435], ["N", 0.5, 0.8333, 0.435], ["N", 0.5, 0.3333, 0.435], ["N", 0.6667, 0.6667, 0.435], ["N", 0.8333, 1.0, 0.435], ["N", 0.6667, 0.1667, 0.435], ["N", 0.8333, 0.5, 0.435], ["N", 0.0, 0.8333, 0.435], ["N", 1.0, 0.3333, 0.435], ["Ga", 0.1667, 0.6667, 0.3967], ["Ga", 0.3333, 1.0, 0.3967], ["Ga", 0.1667, 0.1667, 0.3967], ["Ga", 0.3333, 0.5, 0.3967], ["Ga", 0.5, 0.8333, 0.3967], ["Ga", 0.5, 0.3333, 0.3967], ["Ga", 0.6667, 0.6667, 0.3967], ["Ga", 0.8333, 1.0, 0.3967], ["Ga", 0.6667, 0.1667, 0.3967], ["Ga", 0.8333, 0.5, 0.3967], ["Ga", 0.0, 0.8333, 0.3967], ["Ga", 1.0, 0.3333, 0.3967], ["N", 0.0, 0.5, 0.3842], ["N", 0.1667, 0.8333, 0.3842], ["N", 0.0, 0.0, 0.3842], ["N", 0.1667, 0.3333, 0.3842], ["N", 0.3333, 0.6667, 0.3842], ["N", 0.3333, 0.1667, 0.3842], ["N", 0.5, 0.5, 0.3842], ["N", 0.6667, 0.8333, 0.3842], ["N", 0.5, 0.0, 0.3842], ["N", 0.6667, 0.3333, 0.3842], ["N", 0.8333, 0.6667, 0.3842], ["N", 0.8333, 0.1667, 0.3842], ["Ga", 0.0, 0.5, 0.3459], ["Ga", 0.1667, 0.8333, 0.3459], ["Ga", 0.0, 0.0, 0.3459], ["Ga", 0.1667, 0.3333, 0.3459], ["Ga", 0.3333, 0.6667, 0.3459], ["Ga", 0.3333, 0.1667, 0.3459], ["Ga", 0.5, 0.5, 0.3459], ["Ga", 0.6667, 0.8333, 0.3459], ["Ga", 0.5, 0.0, 0.3459], ["Ga", 0.6667, 0.3333, 0.3459], ["Ga", 0.8333, 0.6667, 0.3459], ["Ga", 0.8333, 0.1667, 0.3459], ["N", 0.1667, 0.6667, 0.3333], ["N", 0.3333, 1.0, 0.3333], ["N", 0.1667, 0.1667, 0.3333], ["N", 0.3333, 0.5, 0.3333], ["N", 0.5, 0.8333, 0.3333], ["N", 0.5, 0.3333, 0.3333], ["N", 0.6667, 0.6667, 0.3333], ["N", 0.8333, 1.0, 0.3333], ["N", 0.6667, 0.1667, 0.3333], ["N", 0.8333, 0.5, 0.3333], ["N", 0.0, 0.8333, 0.3333], ["N", 1.0, 0.3333, 0.3333], ["H", 0.3333, 1.0, 0.3134], ["H", 0.1667, 0.1667, 0.3134], ["H", 0.3333, 0.5, 0.3134], ["H", 0.5, 0.8333, 0.3134], ["H", 0.6667, 0.6667, 0.3134], ["H", 0.6667, 0.1667, 0.3134], ["H", 0.8333, 0.5, 0.3134], ["H", 0.0, 0.8333, 0.3134], ["H", 1.0, 0.3333, 0.3134], ["Ga", 0.9996, 0.5009, 0.0018], ["Ga", 0.1626, 0.8308, 0.001], ["Ga", 0.9982, 0.0, 0.0004], ["Ga", 0.1618, 0.3323, 0.001], ["Ga", 0.3331, 0.6691, 0.0025], ["Ga", 0.3309, 0.1678, 0.9982], ["Ga", 0.4958, 0.4981, 0.002], ["Ga", 0.6675, 0.8318, 0.9988], ["Ga", 0.501, 0.0028, 0.9969], ["Ga", 0.6741, 0.3345, 0.9975], ["Ga", 0.8336, 0.6675, 0.0014], ["Ga", 0.8473, 0.1717, 0.9998], ["N", 0.1672, 0.6688, 0.0137], ["N", 0.3325, 0.0004, 0.011], ["N", 0.1654, 0.1669, 0.0126], ["N", 0.3326, 0.5019, 0.0138], ["N", 0.5027, 0.8374, 0.0113], ["N", 0.503, 0.3317, 0.0108], ["N", 0.6651, 0.6652, 0.0131], ["N", 0.8313, 0.997, 0.0123], ["N", 0.6722, 0.1663, 0.0104], ["N", 0.8335, 0.5015, 0.0128], ["N", 0.9992, 0.8338, 0.0135], ["N", 0.0027, 0.3398, 0.0149], ["Ga", 0.1663, 0.6668, 0.0515], ["Ga", 0.3336, 0.0004, 0.0499], ["Ga", 0.1667, 0.1667, 0.0507], ["Ga", 0.3328, 0.4999, 0.0515], ["Ga", 0.5014, 0.8351, 0.0502], ["Ga", 0.5007, 0.3324, 0.05], ["Ga", 0.6667, 0.667, 0.051], ["Ga", 0.833, 0.9995, 0.0505], ["Ga", 0.6677, 0.1665, 0.0495], ["Ga", 0.8328, 0.4998, 0.0508], ["Ga", 1.0, 0.8335, 0.0512], ["Ga", 0.0004, 0.334, 0.0518], ["N", 0.0, 0.5, 0.0634], ["N", 0.1667, 0.8333, 0.0634], ["N", 0.0, 0.0, 0.0634], ["N", 0.1667, 0.3333, 0.0634], ["N", 0.3333, 0.6667, 0.0634], ["N", 0.3333, 0.1667, 0.0634], ["N", 0.5, 0.5, 0.0634], ["N", 0.6667, 0.8333, 0.0634], ["N", 0.5, 0.0, 0.0634], ["N", 0.6667, 0.3333, 0.0634], ["N", 0.8333, 0.6667, 0.0634], ["N", 0.8333, 0.1667, 0.0634], ["Ga", 0.0, 0.5, 0.1017], ["Ga", 0.1667, 0.8333, 0.1017], ["Ga", 0.0, 0.0, 0.1017], ["Ga", 0.1667, 0.3333, 0.1017], ["Ga", 0.3333, 0.6667, 0.1017], ["Ga", 0.3333, 0.1667, 0.1017], ["Ga", 0.5, 0.5, 0.1017], ["Ga", 0.6667, 0.8333, 0.1017], ["Ga", 0.5, 0.0, 0.1017], ["Ga", 0.6667, 0.3333, 0.1017], ["Ga", 0.8333, 0.6667, 0.1017], ["Ga", 0.8333, 0.1667, 0.1017], ["N", 0.1667, 0.6667, 0.1142], ["N", 0.3333, 1.0, 0.1142], ["N", 0.1667, 0.1667, 0.1142], ["N", 0.3333, 0.5, 0.1142], ["N", 0.5, 0.8333, 0.1142], ["N", 0.5, 0.3333, 0.1142], ["N", 0.6667, 0.6667, 0.1142], ["N", 0.8333, 1.0, 0.1142], ["N", 0.6667, 0.1667, 0.1142], ["N", 0.8333, 0.5, 0.1142], ["N", 0.0, 0.8333, 0.1142], ["N", 1.0, 0.3333, 0.1142], ["Ga", 0.1667, 0.6667, 0.1525], ["Ga", 0.3333, 1.0, 0.1525], ["Ga", 0.1667, 0.1667, 0.1525], ["Ga", 0.3333, 0.5, 0.1525], ["Ga", 0.5, 0.8333, 0.1525], ["Ga", 0.5, 0.3333, 0.1525], ["Ga", 0.6667, 0.6667, 0.1525], ["Ga", 0.8333, 1.0, 0.1525], ["Ga", 0.6667, 0.1667, 0.1525], ["Ga", 0.8333, 0.5, 0.1525], ["Ga", 0.0, 0.8333, 0.1525], ["Ga", 1.0, 0.3333, 0.1525], ["N", 0.0, 0.5, 0.1651], ["N", 0.1667, 0.8333, 0.1651], ["N", 0.0, 0.0, 0.1651], ["N", 0.1667, 0.3333, 0.1651], ["N", 0.3333, 0.6667, 0.1651], ["N", 0.3333, 0.1667, 0.1651], ["N", 0.5, 0.5, 0.1651], ["N", 0.6667, 0.8333, 0.1651], ["N", 0.5, 0.0, 0.1651], ["N", 0.6667, 0.3333, 0.1651], ["N", 0.8333, 0.6667, 0.1651], ["N", 0.8333, 0.1667, 0.1651], ["Ga", 0.0, 0.5, 0.2034], ["Ga", 0.1667, 0.8333, 0.2034], ["Ga", 0.0, 0.0, 0.2034], ["Ga", 0.1667, 0.3333, 0.2034], ["Ga", 0.3333, 0.6667, 0.2034], ["Ga", 0.3333, 0.1667, 0.2034], ["Ga", 0.5, 0.5, 0.2034], ["Ga", 0.6667, 0.8333, 0.2034], ["Ga", 0.5, 0.0, 0.2034], ["Ga", 0.6667, 0.3333, 0.2034], ["Ga", 0.8333, 0.6667, 0.2034], ["Ga", 0.8333, 0.1667, 0.2034], ["N", 0.1667, 0.6667, 0.2159], ["N", 0.3333, 1.0, 0.2159], ["N", 0.1667, 0.1667, 0.2159], ["N", 0.3333, 0.5, 0.2159], ["N", 0.5, 0.8333, 0.2159], ["N", 0.5, 0.3333, 0.2159], ["N", 0.6667, 0.6667, 0.2159], ["N", 0.8333, 1.0, 0.2159], ["N", 0.6667, 0.1667, 0.2159], ["N", 0.8333, 0.5, 0.2159], ["N", 0.0, 0.8333, 0.2159], ["N", 1.0, 0.3333, 0.2159], ["H", 0.3333, 1.0, 0.2359], ["H", 0.1667, 0.1667, 0.2359], ["H", 0.3333, 0.5, 0.2359], ["H", 0.5, 0.8333, 0.2359], ["H", 0.6667, 0.6667, 0.2359], ["H", 0.6667, 0.1667, 0.2359], ["H", 0.8333, 0.5, 0.2359], ["H", 0.0, 0.8333, 0.2359], ["H", 1.0, 0.3333, 0.2359], ["O", 0.5724, 0.2243, 0.7452], ["O", 0.7445, 0.7771, 0.6339], ["Ge", 0.406, 0.4167, 0.6154], ["O", 0.2843, 0.4388, 0.686], ["Ge", 0.359, 0.3398, 0.694], ["Ge", 0.1484, 0.9164, 0.8056], ["O", 0.3739, 0.9777, 0.9067], ["O", 0.7958, 0.7694, 0.7802], ["O", 0.1352, 0.7834, 0.8726], ["O", 0.8069, 0.1793, 0.5842], ["Ge", 0.5687, 0.964, 0.6073], ["Ge", 0.5194, 0.7787, 0.9016], ["O", 0.7583, 0.1876, 0.7081], ["Ge", 0.3419, 0.5351, 0.9479], ["Ge", 0.9254, 0.2752, 0.6936], ["O", 0.4635, 0.6359, 0.9235], ["Ge", 0.7451, 0.8669, 0.7998], ["O", 0.9641, 0.1933, 0.9718], ["O", 0.9929, 0.1645, 0.6943], ["Ge", 0.7926, 0.5998, 0.9044], ["O", 0.0016, 0.7878, 0.8235], ["O", 0.2014, 0.8622, 0.5865], ["Ge", 0.2765, 0.0196, 0.6033], ["O", 0.2382, 0.1986, 0.7124], ["O", 0.645, 0.5628, 0.9231], ["Ge", 0.7212, 0.2235, 0.6485], ["O", 0.1378, 0.0275, 0.6192], ["O", 0.8932, 0.8866, 0.5811], ["O", 0.6621, 0.7976, 0.8842], ["Ge", 0.0961, 0.1543, 0.61], ["Ge", 0.8176, 0.9059, 0.6097], ["O", 0.1757, 0.4874, 0.9297], ["O", 0.192, 0.9932, 0.7411], ["Ge", 0.5147, 0.0309, 0.9285], ["O", 0.8317, 0.9858, 0.7367], ["O", 0.6759, 0.8153, 0.9627], ["O", 0.505, 0.41, 0.7149], ["Ge", 0.0154, 0.8258, 0.9449], ["O", 0.7728, 0.6299, 0.8713], ["O", 0.229, 0.0036, 0.8358], ["O", 0.9121, 0.7645, 0.9169], ["Ge", 0.7709, 0.3307, 0.9325], ["O", 0.9905, 0.6502, 0.6913], ["Ge", 0.6505, 0.4633, 0.5977], ["O", 0.435, 0.8279, 0.6246], ["O", 0.0795, 0.2006, 0.7554], ["O", 0.6762, 0.0668, 0.6326], ["O", 0.8415, 0.2468, 0.7581], ["O", 0.7274, 0.6119, 0.6774], ["O", 0.9265, 0.072, 0.6238], ["O", 0.8882, 0.2962, 0.6616], ["O", 0.5916, 0.9307, 0.9199], ["O", 0.6174, 0.2017, 0.9179], ["O", 0.3027, 0.0054, 0.6858], ["Ge", 0.3412, 0.6513, 0.6175], ["Ge", 0.8984, 0.1221, 0.7606], ["Ge", 0.1456, 0.6235, 0.9483], ["O", 0.339, 0.1708, 0.5839], ["O", 0.4275, 0.8674, 0.749], ["O", 0.8395, 0.4759, 0.9111], ["Ge", 0.8983, 0.991, 0.7051], ["O", 0.273, 0.6838, 0.6964], ["Ge", 0.6988, 0.6641, 0.7542], ["O", 0.455, 0.5855, 0.6241], ["O", 0.229, 0.3192, 0.6214], ["O", 0.072, 0.1914, 0.5778], ["O", 0.4942, 0.4601, 0.583], ["O", 0.374, 0.2675, 0.6643], ["Ge", 0.6885, 0.7419, 0.6669], ["O", 0.5723, 0.8204, 0.7929], ["O", 0.494, 0.5351, 0.9657], ["Ge", 0.1894, 0.0224, 0.7074], ["O", 0.5496, 0.3991, 0.6262], ["O", 0.2883, 0.6077, 0.5855], ["O", 0.9788, 0.4814, 0.5844], ["O", 0.2291, 0.8448, 0.7877], ["Ge", 0.3341, 0.6056, 0.6742], ["O", 0.4778, 0.0079, 0.9618], ["Ge", 0.742, 0.2789, 0.7345], ["O", 0.3582, 0.2688, 0.7647], ["Ge", 0.8238, 0.5994, 0.704], ["O", 0.7889, 0.4466, 0.7215], ["O", 0.893, 0.2762, 0.9278], ["O", 0.0219, 0.9713, 0.9649], ["Ge", 0.1891, 0.1287, 0.7603], ["O", 0.1523, 0.9675, 0.9264], ["O", 0.1133, 0.6857, 0.7393], ["Ge", 0.7823, 0.7914, 0.8631], ["O", 0.9605, 0.917, 0.8679], ["O", 0.7195, 0.3575, 0.9631], ["O", 0.6634, 0.8868, 0.5912], ["O", 0.3159, 0.1857, 0.963], ["O", 0.3903, 0.0553, 0.6305], ["O", 0.0149, 0.9303, 0.6979], ["Ge", 0.1026, 0.609, 0.7086], ["O", 0.5148, 0.6949, 0.6728], ["Ge", 0.6641, 0.6624, 0.9509], ["Ge", 0.262, 0.8106, 0.8953], ["O", 0.6308, 0.491, 0.7643], ["O", 0.8474, 0.0447, 0.7916], ["O", 0.5864, 0.2027, 0.6689], ["O", 0.6704, 0.3327, 0.5807], ["O", 0.79, 0.6174, 0.588], ["O", 0.7359, 0.8195, 0.8323], ["O", 0.8136, 0.7089, 0.7277], ["O", 0.1184, 0.0354, 0.7891], ["O", 0.2191, 0.3799, 0.9661], ["Ge", 0.253, 0.7617, 0.7612], ["O", 0.5584, 0.6865, 0.7443], ["O", 0.1445, 0.707, 0.92], ["O", 0.2982, 0.6353, 0.7722], ["O", 0.038, 0.4284, 0.7102], ["O", 0.1092, 0.7648, 0.9657], ["O", 0.8276, 0.6836, 0.9649], ["Ge", 0.4765, 0.7523, 0.7643], ["O", 0.4988, 0.0226, 0.584], ["O", 0.3693, 0.7452, 0.8839], ["O", 0.109, 0.2052, 0.9266], ["O", 0.7609, 0.8985, 0.684], ["O", 0.0131, 0.4869, 0.9659], ["O", 0.7723, 0.3591, 0.6251], ["Ge", 0.8294, 0.3369, 0.5947], ["Ge", 0.1668, 0.1087, 0.944], ["Ge", 0.5117, 0.3446, 0.7466], ["O", 0.2359, 0.5869, 0.6456], ["Ge", 0.0808, 0.877, 0.8536], ["O", 0.3131, 0.6679, 0.9649], ["Ge", 0.4079, 0.1282, 0.6615], ["Ge", 0.0459, 0.3042, 0.9439]]}, "definitions": "The barrier for holes is the channel's valence edge less the insulator's, and that for electrons is the insulator's conduction edge less the channel's. By our own rule, the glass's valence edge passes over one filled level for every 20 anions, which in oxides usually puts it 0.2 to 0.7 eV under the highest, and with nitrogen can put it further. Its conduction edge passes over up to as many empty levels that are spread over fewer than ten atoms.", "run_times": ["r²SCAN and HSE06 on the channel's crystal (4 atoms): 11 s on 16 vCPUs (Intel Xeon).", "melt, quench and vibrations of the glass with PET-MAD, 6 runs (114 atoms): 2,234 to 2,953 s each on 4 vCPUs (AMD EPYC).", "r²SCAN relaxation of the glass in the DFT code, 6 runs (114 atoms): 148 to 634 s each on 16 vCPUs (AMD EPYC, Intel Xeon).", "levels of the glass in the DFT code, once with HSE06 and twice with dielectric-dependent PBE0, 6 runs (114 atoms): 408 to 4,064 s each on 16 vCPUs (AMD EPYC, Intel Xeon).", "melt and quench of the insulator on the channel with PET-MAD, 10 runs (297 atoms): 1,083 to 3,598 s each on 16 vCPUs (AMD EPYC).", "r²SCAN relaxation of the stack in the DFT code, 10 runs (387 atoms): 411 to 898 s each on 16 vCPUs (AMD EPYC, Intel Xeon)."]}